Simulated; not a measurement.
{"formula": "U3Si2", "space_group": "P4/mbm", "property": "phonon-limited electrical resistivity", "method": {"name": "An attempt at harmonic phonons and their coupling to the electrons by linear response in r²SCAN, without spin–orbit coupling", "program": "dft", "known_error": "In our tests, several metals that have been made had an imaginary phonon in PBEsol, and of the 48 that didn't, three had one in r²SCAN. None of those had U or a heavier element."}, "notes": ["The run wasn't on the structure given, but on the one to which it relaxes again in r²SCAN without moments.", "The remaining notes are on the crystal's structure and ground state.", "A partly filled 5f shell has several states in r²SCAN, and a calculation can end in one that is up to 0.1 eV per atom above the lowest, with another gap and another ranking of the magnetic orders. In our tests, r²SCAN's volumes for metals with moments on uranium ran from 4% too small to 7% too large.", "DFT can miss strong correlation in the 5f bands of uranium, so the real states at the Fermi level may be quite different.", "r²SCAN can give a metal moments that are too large, or that the real one lacks, and can choose the wrong order."], "caution": "The crystal's structure or ground state is in some doubt; see the notes after the results.", "values": {"resistivity_300K_microohm_cm": null}, "structure": {"cell": {"a": 7.422, "c": 3.973}, "sites": [["U", "2a", 0, 0, 0], ["U", "4h", 0.1814, 0.6814, 0.5], ["Si", "4g", 0.3858, 0.8858, 0]], "relaxed_in": "r²SCAN", "starting_structure": "a calculated one from the Materials Project"}, "ground_state": {"method": "r²SCAN", "program": "dft", "energy_above_hull_meV_per_atom": 96, "magnetic_order": "antiferromagnetic"}, "notes_on_the_results": {"notes": ["No value is given. The ground state has moments, which a run in PBEsol didn't keep, and this calculation is of the crystal without them. r²SCAN treats the f electrons of U as ordinary band electrons, which is wrong where they are nearly localised.", "In r²SCAN it has an imaginary harmonic phonon, of 8.5i meV at Γ. The crystal may distort, or be held by its atoms' own motion, or the functional may be wrong. In that phonon, U has 74% of the atoms' mean square displacement and Si 26%. That displacement is 100% along c. Of the mean square motion between U and its nearest neighbours (Si), nearly all is across the bonds.", "The remaining notes are on the crystal's structure and ground state.", "The ground state's moments on uranium are the spins alone, without the orbital moments that spin–orbit coupling brings. The real moments on uranium, and their order, may be quite different, and in many such metals they vanish.", "Against the structure on which the magnetic orders were first compared, the lowest one's relaxation strains the crystal by up to 2.1% and shifts atoms by up to 0.05 Å."]}, "run_times": {"this_property": ["r²SCAN single point, 2 runs (10 atoms): 8 s (54 k-points) and 28 s (448 k-points) on 4 vCPUs (Intel Xeon).", "r²SCAN relaxation (10 atoms, 180 k-points, 7 steps): 29 s on 16 vCPUs (AMD EPYC).", "r²SCAN DFPT electron–phonon coupling with its ground state, Boltzmann resistivity and Eliashberg equations, stopped early after an imaginary phonon (10 atoms, 216 k-points, 8-point q-mesh): 4.0 min on 60 vCPUs (Intel Xeon).", "Together these used 4.2 vCPU-hours."]}}